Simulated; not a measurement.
{"formula": "La3Fe", "space_group": "Cmcm", "property": "orbital make-up of the electronic states", "method": {"name": "r²SCAN, with Löwdin's projections of the states", "program": "our DFT code", "known_error": "In our tests on 61 crystals, our DFT code and VASP agreed within 0.05 eV on a centre and 1 point on a share nine times in ten, but another choice of orbitals often changes a share by 10 to 60% of itself, and typically moves a centre by 0.1 eV, or by 0.3 for an early metal's d and 0.7 for a metal's p."}, "notes": ["Our DFT code projects the states on free atoms' orbitals, made orthogonal by Löwdin's method, and our own script averages over energy, so counts and shares are approximate.", "A shell's centre is the mean energy of the middle 80% of its filled states, over all its element's atoms, and its marks are the means around their 10% and 90% points. Its count includes its share of the bonds, so a formally empty shell has one too.", "Energies are from the Fermi level, and states are counted down to −12 eV, or −17 for La 5d. A shell may have gaps between its marks, so its centre is a mean and needn't be a level. Weight in a distant band can pull a mark far out, and the centre too.", "Densities of states are of both spins, and are converged to about 5%, except beside narrow peaks and in dips. Those at the Fermi level are averaged over about 0.1 eV, so beside a steep edge they take in its tail.", "The rest of the states lies in shells that aren't named, such as most elements' outer s, or in no orbital, as between the atoms. Most metals' empty p shells aren't projected on, so their neighbours' counts and shares take in part of that weight.", "The d shell of La is wide enough to take in part of the neighbours' states, so its weight in the filled states and at the Fermi level can be too high.", "The f shell of La is empty in the free atom, so its count is mixed in from other states, and its weight in the filled states and at the Fermi level depends much on the projection.", "The remaining notes are on the crystal's structure and ground state.", "r²SCAN puts the magnetic metals Cr, Fe and Co too low in energy beside many of their compounds, so one that has been made can seem unstable, most of all where that element is among its competing phases.", "r²SCAN can give a metal moments that are too large, or that the real one lacks, and can choose the wrong order."], "caution": "The crystal's structure or ground state is in some doubt; see the notes after the results.", "structure": {"cell": {"a": 4.011, "b": 12.588, "c": 9.956}, "sites": [["La", "4c", 0, 0.0773, 0.25], ["La", "8f", 0, 0.3593, 0.0718], ["Fe", "4c", 0, 0.7513, 0.25]], "relaxed_in": "r²SCAN", "starting_structure": "a calculated one from the Alexandria database"}, "values": {"filled_shells": {"La 5d": {"electrons_per_atom": 2.4, "centre_eV": -1.18, "lower_mark_eV": -2.7, "upper_mark_eV": -0.3}, "La 4f": {"electrons_per_atom": 0.1, "centre_eV": -0.93, "lower_mark_eV": -2.6, "upper_mark_eV": -0.2}, "Fe 3d": {"electrons_per_atom": 6.7, "centre_eV": -2.34, "lower_mark_eV": -3.2, "upper_mark_eV": -0.6}}, "states_at_the_fermi_level_per_eV_per_atom": 0.93, "mean_states_per_eV_per_atom_in_ranges_from_the_fermi_level": {"−1.5 to 0 eV": 1.34, "−0.3 to 0 eV": 0.96, "0 to 0.3 eV": 1.15, "0 to 1.5 eV": 1.65}, "shares_at_the_fermi_level_percent": {"La 5d": 65, "Fe 3d": 14, "La 4f": 7, "the rest": 13}, "states_at_the_fermi_level_per_eV_per_atom_of_its_element": {"La 5d": 0.81, "La 4f": 0.085, "Fe 3d": 0.53}}, "ground_state": {"method": "r²SCAN", "program": "our DFT code", "energy_above_hull_meV_per_atom": 159, "magnetic_order": "antiferromagnetic"}, "notes_on_the_results": {"notes": ["Within 1.5 eV of the Fermi level the density of states, per eV and atom and averaged over about 0.1 eV, is highest (1.97) at the upper end of that range. Within 1.5 eV of the Fermi level it is lowest (0.93) at the Fermi level.", "The remaining notes are on the crystal's structure and ground state.", "The crystal's relaxation began in space group P2_1/m with 8 atoms in the primitive cell, and ended within 0.03 Å of the higher symmetry of space group Cmcm.", "Another structure of this formula, one built by analogy with a form of La₃Ni, in space group Pnma, lies 9 meV per atom below the crystal."]}, "run_times": {"this_property": ["Our DFT code, r²SCAN single point with density of states (8 atoms, 216 k-points, 1,309-point k-mesh for the density of states, spin-polarised): 6.0 min on 16 vCPUs (Intel Xeon)."]}}